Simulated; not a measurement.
{"formula": "YPO4", "space_group": "I4_1/amd", "property": "the optical frequencies, with the atoms that move in each", "method": {"name": "lattice dynamics at Γ, starting from the crystal as relaxed in rVV10", "program": "VASP 6.6.1", "run_in": "rVV10", "as_run": ["VASP calculated the vibrations at Γ from displacements in rVV10, for the relaxed crystal."], "in_general": "The harmonic frequencies at the zone centre of the primitive cell are calculated in the ground state's own method and magnetic order, for a metal or an insulator. They leave out the longitudinal shift, anharmonicity and the rest of the zone, so they can't show that a crystal is stable. Against 15 or more crystals' measurements, r²SCAN's and HSE06's highest frequency was typically 2 or 3% off, more if soft. Our DFT code gives the force constants, or VASP the forces on displaced atoms, from which our own scripts take them. The scripts impose the crystal's symmetry and the acoustic sum rule, and find the modes."}, "notes": ["VASP calculated the vibrations at Γ from displacements in rVV10, for the relaxed crystal."], "values": {"lowest_optical_vibration_at_Γ_in_cm⁻¹": 107, "highest_vibration_at_Γ_without_the_longitudinal_shift_in_cm⁻¹": 990}, "structure": {"origin_choice": 2, "cell": {"a": 6.944, "c": 6.101}, "sites": [["Y", "4a", 0, 0.75, 0.125], ["P", "4b", 0, 0.25, 0.375], ["O", "16h", 0, 0.0746, 0.2152]], "relaxed_in": "rVV10", "starting_structure": "a measured one from the Crystallography Open Database"}, "notes_on_the_results": {"notes": ["Optical vibrations at Γ in cm⁻¹, each with the element that has the largest share of its kinetic energy: 107 (100% O), 147 (×2, 53% O), 176 (84% Y), 197 (×2, 56% Y), 216 (×2, 46% Y), 218 (100% O), 286 (49% Y), 290 (×2, 67% O), 302 (61% O), 306 (100% O), 323 (×2, 93% O), 390 (100% O), 457 (100% O), 486 (×2, 71% O), 525 (100% O), 543 (×2, 77% O), 603 (65% O), 623 (70% O), 923 (×2, 59% O), 924 (100% O), 937 (100% O), 954 (×2, 59% O), 989 (60% O), 990 (55% O). In a polar crystal these are the transverse frequencies.", "Each element's frequency in cm⁻¹, if one of its atoms moved in every primitive cell, all in step, with the other atoms held, as a root mean square over sites and directions: Y 201, P 689 and O 560. The root mean square of all the frequencies at Γ, with the three acoustic ones as zero, is 543 cm⁻¹."]}, "run_times": {"this_calculation": ["VASP, rVV10 forces in one displaced cell for Γ phonons, 12 runs (12 atoms, 4×4×4 k-mesh): 62 s to 2.7 min each on 16 vCPUs, summing to 23 min."]}}